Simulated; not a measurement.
{"formula": "Dy3CuSnSe7", "space_group": "P6_3", "property": "refractive index and optical absorption", "method": {"name": "r²SCAN by independent particles, moved to HSE06's gap, without excitons, local fields, phonons or spin–orbit coupling", "program": "our DFT code", "known_error": "We have no test with 4f electrons held in the core, and in our tests on 54 other crystals with direct gaps over 1.2 eV, it missed the refractive index measured below the gap by 3% on average."}, "notes": ["The 4f electrons of Dy are held in the core, so every transition from or to them is missing, and the real crystal can absorb light below these onsets.", "The onsets share the error of HSE06's gap. In our tests on 80 compounds of Cu or Ag, HSE06 missed the measured gap by 0.35 eV on average, and was usually too narrow.", "Coordinates of k are in the reciprocal axes of the conventional cell.", "The remaining notes are on the crystal's structure and ground state.", "Dy is calculated as trivalent, with its 4f electrons held in the core, so their moment and levels are left out. Its PAW file is pslibrary's, regenerated with an added f projector that was set by agreement with VASP.", "r²SCAN puts Cu's and Ag's filled d levels too high, so such a compound's gap is typically 0.6 to 1.1 eV too narrow, and can close.", "The ground state's values with spin–orbit coupling are our DFT code's without it, plus the changes that VASP finds in r²SCAN, since our DFT code can't add it with our PAW files that hold 4f electrons in the core."], "caution": "Some of these results are doubtful; see the notes after them.", "structure": {"cell": {"a": 10.17, "c": 6.505}, "sites": [["Dy", "6c", 0.1554, 0.3584, 0], ["Cu", "2a", 0, 0, 0.394], ["Sn", "2b", "1/3", "2/3", 0.5712], ["Se", "2b", "1/3", "2/3", 0.1829], ["Se", "6c", 0.0795, 0.5576, 0.7521], ["Se", "6c", 0.119, 0.2637, 0.4214]], "relaxed_in": "r²SCAN", "starting_structure": "a calculated one from the Materials Project"}, "values": {"refractive_index_at_long_wavelengths": 2.83, "electronic_permittivity": 7.99, "refractive_index_at_589_nm": 3.21, "refractive_index_at_589_nm_by_polarisation": {"across c": 3.23, "along c": 3.15}, "birefringence_at_long_wavelengths": 0.001, "birefringence_at_589_nm": 0.08, "abbe_number": null, "onset_of_direct_absorption_at_1_per_μm_eV": 2.18, "onset_above_band_gap_eV": 0.27, "onset_of_direct_absorption_at_10_per_μm_eV": 2.72, "direct_absorption_at_589_nm_per_μm": 0.39, "efficiency_of_an_ideal_solar_cell_0.5_μm_thick_by_direct_absorption_percent": 16.8}, "ground_state": {"method": "r²SCAN", "program": "our DFT code", "energy_above_hull_meV_per_atom": 30, "magnetic_order_without_4f_moments": "none"}, "notes_on_the_results": {"notes": ["Every transition is moved up by 0.56 eV, which makes the least direct gap 1.91 eV, as in HSE06. That is also its band gap.", "The transition across r²SCAN's least direct gap, at a point near k = (0, 0, 0.36), is forbidden or nearly so: its Kane energy 2|p|²/m is under 0.01 eV. The first transition at that point whose mean Kane energy is 1 eV or more lies 1.54 eV higher.", "Some polarisation reaches 1 per μm at 2.14 eV, and at 2.43 eV all of them do, a spread of 0.29 eV. By axis, it is first reached at 2.14 eV across c and 2.43 eV along c.", "Up to 9 eV, the mean ε₂, smoothed by 0.1 eV, has peaks of 11 at 4.3 eV and 11 at 5.7 eV.", "Light of 589 nm lies above the direct gap, so the index there is the real part of a complex one, which we haven't tested and which can change fast with the wavelength. The mean index rises by 0.2355 from 656 to 486 nm, for an Abbe number of 9.4, which doesn't count, since the crystal absorbs at or near those wavelengths.", "Sunlight (AM1.5G) offers 16.8 mA/cm² above the band gap of 1.91 eV, of which a film 500 nm thick on a mirror, with no reflection at its front, absorbs 11.4. With only the radiative loss of a perfect absorber with that gap, a film's efficiency would be 16.8%.", "Spin–orbit coupling, which is left out, narrows the least direct gap by an estimated 0.07 eV, and may move the onsets by as much."]}, "run_times": {"this_property": ["Our DFT code, HSE06 single point with band energies (24 atoms, 36 k-points, bands at 4 k-points): 7.3 min on 32 vCPUs (AMD EPYC).", "Our DFT code, r²SCAN single point with independent-particle optics (24 atoms, 45 k-points, 315 bands, k·p interpolation between the k-points): 3.9 min on 4 vCPUs (AMD EPYC).", "Our DFT code, r²SCAN single point with independent-particle optics (24 atoms, 45 k-points, 1 k-point for the optics, 66 empty bands): 1.7 min on 4 vCPUs (AMD EPYC).", "Together these used 4.3 vCPU-hours."]}}